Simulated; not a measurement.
{"step": "SiHF3* → SiHF2* + F*", "face": "Ru(0001)", "about": "Part of a network of reactions for the thermal atomic layer deposition of Ru on itself. The slab was cut from the crystal at rev-vdW-DF2's lattice (a = 2.711, c = 4.276 Å), and is 6.4 Å thick, with its lowest 50% of atoms held. In rev-vdW-DF2's tests of this slab with Cl, CO and an adatom, a finer k-mesh than the energies' moved an energy of adsorption by up to 0.01 eV (0.5%), a wider cell (where the site was the same) by 0.01 eV (0.6%), and more held layers by 0.07 eV (3.3%), where the percentages are of those energies' mean size.", "method": "Plane-wave PAW DFT in our DFT code. rev-vdW-DF2 made the structures and vibrations, from starts that learned potentials proposed, and r²SCAN+rVV10, optB88-vdW and RPBE are single points on those structures. optB88-vdW is close kin to rev-vdW-DF2, so their agreement shows little, and RPBE has no dispersion, so it binds large fragments too weakly. A star marks what is adsorbed. Each fragment is alone in its cell on a clean face, where a film that grows is crowded and rough. Energies are electronic, with no zero-point energy unless they say so. The slab is Ru64, with its lowest 32 atoms held, in a cell of 1.02 nm² by 25 Å, with a dipole correction. Its k-mesh is 2×2 shifted for structures and 3×3 shifted for energies, which are extrapolated from a Gaussian smearing of 0.2 eV. Each energy had a search for lower electronic states. rev-vdW-DF2's also tested for a magnet, and the other methods have spin only where it found one. Wavenumbers are with the slab held still, so by the reduced mass the stretch of a bond to one of its atoms is too low, by up to about half where that atom is much the lighter. Reactants and products are each at their lowest found, and apart, from runs that aren't among those timed here. For a metal complex that any cycle doses, a whole silane, H2, O2, O3 and N2O, that is only among the forms in which it lands from the gas. Free molecules and solids were relaxed in rev-vdW-DF2 too, in cells and meshes of their own, and each method has one cutoff for them and the slab. Atoms count as bonded within 1.22 times the sum of their covalent radii plus 0.1 Å, and hollows of different stacking aren't told apart.", "search": "The learned potential PET-MAD began 18 scans and 40 guesses with the bonds half made, and refined the lowest. Another learned potential climbed from 32 copies of the lowest tops. DFT tried 2 of the lowest paths, and a lower one may exist. Moves between sites and conformers are taken to be faster than the step. One calculator jumped between all these structures, which is the likely cause of any warning on its trajectory's energy.", "known_errors": ["Against 15 barriers of small molecules on Ru, Rh, Ir and NiAl, derived from measurements (three are those of functionals that match molecular beams, one of them RPBE), the mean absolute error was 0.41 eV (46% of the mean size) in rev-vdW-DF2, 0.50 (55%) in r²SCAN+rVV10, 0.35 (39%) in optB88-vdW and 0.16 (18%) in RPBE. On average rev-vdW-DF2 put the 7 from the gas 0.56 eV (77%) too low, the 5 splittings on the surface 0.29 eV (31%) too low and the 3 recombinations 0.28 eV (22%) too high. In rev-vdW-DF2, 29 differences between them of over 0.2 eV (0.87 on average) were 58% off, and 86% had the right sign. So rev-vdW-DF2 missed our pass mark (0.2 eV and 25%, with differences under 50% off and 85% right in sign). RPBE met it. Trends between faces are barely tested. No measured case had a halogen, a precursor or a large ligand, or was on Mo or a silicide.", "A random 162 steps were searched again on PET-MAD alone, about three times as hard and from another seed. In rev-vdW-DF2 its top was over 0.1 eV lower (about 14% of a typical barrier) in 24, and that much higher in 11. Only 10 of the lower ones were converged saddles that lead to the products, and those were at most 0.5 eV lower.", "As a test of the program alone, VASP made r²SCAN+rVV10 single points on the same structures for 1099 steps of smaller fragments without spin. Its barriers differed from our DFT code's by a mean 0.004 eV (0.6% of their mean size), and by at most 0.03."], "outcome": "On the lowest proposed path DFT couldn't converge this step's saddle, so the barrier is only an estimate, which may be too high or too low. The top is no stationary point: DFT relaxed it with its reacting coordinates held where PET-MAD's path was highest, and with springs on any other bond within the adsorbate that was about to part. Its distances from the slab were held too, as a first relaxation slid away from that point or was otherwise unsound. ", "reaction_energy_eV": {"rev-vdW-DF2": -0.67, "r²SCAN+rVV10": -0.91, "optB88-vdW": -0.5, "RPBE": -0.26, "range": "0.65 eV, 111% of their mean size (0.41 eV without RPBE)", "signs": "agree"}, "in_rev-vdW-DF2": {"apart": {"SiHF3*": "no bond to the slab", "F*": "F to 3 Ru", "SiHF2*": "Si to 3 Ru; H to 1 Ru"}, "at_the_top": {"bonds_to_the_slab_Å": {"F1–Ru(s)": [2.31], "Si2–Ru(s)": [2.94, 2.94], "F4–Ru(s)": [2.31]}, "own_bonds_Å": {"F1–Si2": 1.67, "Si2–H3": 1.48, "Si2–F4": 1.65, "Si2–F5": 1.62}, "bader_charge_e": -0.33, "bader_charges_e": {"F1": -0.86, "Si2": 2.88, "H3": -0.62, "F4": -0.86, "F5": -0.86}, "work_function_eV": {"clean": 5.3, "with_it": 5.16}, "d_band_centre_of_the_bonded_atoms_when_clean_eV": -1.46, "largest_move_of_a_slab_atom_Å": 0.05, "wavenumbers_cm-1": "154i 30 47 52 75 175 197 282 323 588 734 786 796 996 2213", "structure_Å": "F1 0.00 0.00 2.34; Si2 -1.12 1.21 2.61; H3 -0.67 1.46 3.99; F4 -1.62 2.75 2.33; F5 -2.52 0.38 2.64; Ru(s) -0.06 0.24 0.04; Ru(s) -1.43 2.61 0.04"}}, "notes": ["SiHF3* is taken as it lands from the gas, with no full bond from its Si to the slab. A form with one may be much lower, and may be the one in which it lands on another face.", "Another path has a saddle in rev-vdW-DF2, at -0.04 eV from this top.", "In RPBE the reactant lies above the free molecule at this structure, so that method's rates here mean little."], "doubts": ["Some of these results are doubtful; see the notes after them."], "notes_on_the_results": {"doubts": ["On PET-MAD the molecule broke as it landed in 54 of 112 tries, so it probably also has a faster way to split than this one."]}, "run_times": ["a search for a fragment's poses with the learned potential PET-MAD (69 atoms): 617 s on 16 vCPUs (Intel Xeon).", "a search for a step's saddles with the learned potential PET-MAD (69 atoms): 1,043 s on 16 vCPUs (AMD EPYC).", "rev-vdW-DF2 search for a saddle and its ends in our DFT code, with the learned potential PET-MAD choosing the steps, 2 runs (69 atoms): 3,403 to 5,704 s each on 16 vCPUs (AMD EPYC, Intel Xeon).", "rev-vdW-DF2 relaxation of a slab in our DFT code (64 atoms): 29 s on 16 vCPUs (AMD EPYC).", "rev-vdW-DF2 single point on a slab in our DFT code, with a search for lower electronic states, 3 runs (64 to 69 atoms): 18 to 319 s each on 16 vCPUs (AMD EPYC).", "r²SCAN+rVV10 single point on a slab in our DFT code, with a search for lower electronic states, 2 runs (64 to 69 atoms): 115 to 182 s each on 16 vCPUs (AMD EPYC).", "optB88-vdW single point on a slab in our DFT code, with a search for lower electronic states, 2 runs (64 to 69 atoms): 35 to 93 s each on 16 vCPUs (AMD EPYC, Intel Xeon).", "RPBE single point on a slab in our DFT code, with a search for lower electronic states, 2 runs (64 to 69 atoms): 31 to 129 s each on 16 vCPUs (AMD EPYC, Intel Xeon).", "searches for saddles and their ends with a learned potential, and not DFT (69 atoms): 15 s on one shared H100.", "rev-vdW-DF2 relaxation of a held top in our DFT code, with the learned potential PET-MAD choosing the steps (69 atoms): 128 s on 16 vCPUs (Intel Xeon).", "rev-vdW-DF2 force constants of an adsorbate by finite differences in our DFT code (69 atoms): 386 s on 16 vCPUs (AMD EPYC)."]}